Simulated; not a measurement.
{"formula": "Ni3AuGe6", "space_group": "R-3m", "property": "relaxed structure and formation energy", "method": {"name": "r²SCAN", "program": "dft", "known_error": "On alloys and other crystals with few anions or none in our tests, it missed measured formation enthalpies by 0.05 eV per atom and volumes by 1.5% on average. Its competing phases and elements may have used any of our builds. Put on one zero, their energies agreed within 0.13 meV per atom in nine of ten, but about one magnetic run in fifty ended in another state."}, "notes": ["A learned potential took the relaxation's first steps, and DFT finished it. No distortion of lower symmetry was looked for, except any that an order of spins or orbitals brings, so the crystal may be unstable against one.", "The values with spin–orbit coupling rest on a further run, with no atom moved. All the others leave it out.", "The hull is built from a list of measured and predicted phases of these elements, in the same method. Most of those were relaxed by a learned potential and then loosely by DFT, which in a few left the potential's cell as it was.", "In our tests the cohesive energies of 22 transition metals missed by 0.4 eV per atom on average, and a compound carries its elements' errors in proportion.", "The states at the Fermi level are averaged over about 0.1 eV.", "A label such as Ni1 counts that element's sites, in the structure's order.", "The formation energy is relative to ferromagnetic fcc Ni, fcc Au and diamond Ge.", "Our list of phases has no other structure of this formula, so none was compared."], "structure": {"cell": {"a": 3.92, "c": 35.354}, "sites": [["Ni", "3a", 0, 0, 0], ["Ni", "6c", 0, 0, 0.4267], ["Au", "3b", 0, 0, 0.5], ["Ge", "6c", 0, 0, 0.0702], ["Ge", "6c", 0, 0, 0.211], ["Ge", "6c", 0, 0, 0.3585]], "relaxed_in": "r²SCAN", "before_relaxation": {"source": "a guess, made by putting other elements into another crystal's structure, and relaxing or resizing it with learned potentials", "space_group": "R-3m", "cell": {"a": 3.92, "c": 35.312}, "sites": [["Ni", "3a", 0, 0, 0], ["Ni", "6c", 0, 0, 0.4265], ["Au", "3b", 0, 0, 0.5], ["Ge", "6c", 0, 0, 0.0706], ["Ge", "6c", 0, 0, 0.2109], ["Ge", "6c", 0, 0, 0.3584]]}}, "values": {"formation_energy_eV_per_atom": -0.121, "energy_above_hull_meV_per_atom": 37, "cohesive_energy_eV_per_atom": 4.19, "band_gap_eV": 0.0, "states_at_fermi_level_per_eV_per_atom": 0.32, "unenhanced_sommerfeld_coefficient_mJ_per_K2_per_mol_of_atoms": 0.76, "density_g_per_cm3": 8.56, "volume_Å3_per_atom": 15.68, "magnetic_order": "none", "formation_energy_with_spin_orbit_eV_per_atom": -0.123, "band_gap_with_spin_orbit_eV": 0.0, "states_at_fermi_level_with_spin_orbit_per_eV_per_atom": 0.32, "dimensions_of_bonding": 3, "is_polar": false, "nearest_neighbours_Å": {"Ni–Ge": 2.41, "Ni–Au": 2.59}, "neighbours": {"Ni1": "8 Ge (6 at 2.43 and 2 at 2.48 Å) [cube]", "Ni2": "7 Ge (4 at 2.41 and 3 at 2.48 Å) and 1 Au at 2.59 Å", "Au": "2 Ni at 2.59 Å and 6 Ge at 2.75 Å", "Ge1": "4 Ni (3 at 2.41 and 1 at 2.48 Å) and 6 Ge (3 at 2.77 and 3 at 2.92 Å)", "Ge2": "3 Ni at 2.48 Å, 3 Au at 2.75 Å and 3 Ge at 2.92 Å", "Ge3": "4 Ni (1 at 2.41 and 3 at 2.43 Å) and 6 Ge (3 at 2.77 and 3 at 2.88 Å)"}, "shortest_distances_of_other_pairs_Å": {"Ni–Ni": 3.92, "Au–Au": 3.92}, "lowest_mixture_of_other_formulas": [{"formula": "NiGe", "space_group": "Pnma", "share_of_atoms": 0.6, "formation_energy_eV_per_atom": -0.263, "structure_is_from": "the Materials Project"}, {"formula": "Ge", "share_of_atoms": 0.3}, {"formula": "Au", "share_of_atoms": 0.1}], "energy_above_that_mixture_meV_per_atom": 37}, "notes_on_the_results": {"notes": ["The relaxed crystal is itself among the listed phases, one built by analogy with a form of Ni₃AuSi₆.", "No lower state came from starting with parallel or opposed spins."]}, "run_times": {"relaxation_and_ground_state": ["The learned potential PET-OMat, first guess at the structure, which DFT may not use (10 atoms): 9 s on 4 vCPUs (Intel Xeon).", "r²SCAN single point, 9 runs (10 atoms): from 9 s (256 k-points, light settings) to 16 s (675 k-points) on 4 vCPUs (AMD EPYC), summing to 1.9 min.", "r²SCAN single point, 4 runs (20 atoms, spin-polarised, light settings): from 11 s (121 k-points) to 24 s (150 k-points) on 16 vCPUs (AMD EPYC), summing to 72 s.", "r²SCAN relaxation (10 atoms, 338 k-points, 5 steps): 10 s on 16 vCPUs (AMD EPYC).", "r²SCAN single point with band energies (10 atoms, 392 k-points, bands at 160 k-points): 9 s on 16 vCPUs (AMD EPYC).", "r²SCAN single point with density of states (10 atoms, 128 k-points, 1,024-point k-mesh for the density of states): 19 s on 4 vCPUs (AMD EPYC).", "r²SCAN+SOC single point with density of states (10 atoms, 128 k-points, 1,024-point k-mesh for the density of states): 20 s on 16 vCPUs (AMD EPYC).", "Together these used 39 vCPU-minutes."]}}